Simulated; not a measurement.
{"formula": "LiGd2MoO6", "space_group": "C2/m", "property": "relaxed structure and formation energy", "method": {"name": "r²SCAN+U (U = 2.7 eV on Mo)", "program": "dft", "known_error": "On oxides and halides with a U in our tests, it missed measured formation enthalpies by 0.03 eV per atom and volumes by 1% on average. Its competing phases and elements may have used any of our builds. Put on one zero, their energies agreed within 0.13 meV per atom in nine of ten, but about one magnetic run in fifty ended in another state."}, "notes": ["A learned potential took the relaxation's first steps, and DFT finished it. No distortion of lower symmetry was looked for, except any that an order of spins or orbitals brings, so the crystal may be unstable against one.", "The hull is built from a list of measured and predicted phases of these elements, in the same method. Most of those were relaxed by a learned potential and then loosely by DFT, which in a few left the potential's cell as it was.", "The energies of the metals with a U, and of O₂, F₂ and Cl₂, each have a shift that is fitted to measured formation enthalpies.", "A label such as O1 counts that element's sites, in the structure's order.", "The formation energy is relative to bcc Li, ferromagnetic hcp Gd, Mo's fitted energy and O₂'s fitted energy.", "Its gap is called direct or indirect in the zone of the magnetic cell, which is twice as large as the crystal's primitive cell and folds its bands.", "The gap in r²SCAN+U may be too narrow, but a U on Mo or W can also open a gap in a crystal that is really a metal.", "r²SCAN+U can choose the wrong magnetic order, or give one to a crystal that really has none."], "caution": "Some of these results are doubtful; see the notes after them.", "values": {"formation_energy_eV_per_atom": -2.952, "energy_above_hull_meV_per_atom": 70, "band_gap_eV": 1.54, "gap_is_direct": false, "least_direct_gap_eV": 1.55, "density_g_per_cm3": 7.15, "volume_Å3_per_atom": 11.92, "magnetic_order": "antiferromagnetic", "kind_of_order_is_decided_in_this_method": true, "net_moment_μB_per_formula_unit": 0.0, "dimensions_of_bonding": 3, "is_polar": false, "nearest_neighbours_Å": {"Mo–O": 1.9, "Li–O": 2.04, "Gd–O": 2.29}, "neighbours": {"Li": "6 O (4 at 2.04 and 2 at 2.26 Å) [LiO₆ octahedron, uneven bonds, angles 86 to 94°]", "Gd": "7 O (1 at 2.29, 4 at 2.31 and 2 at 2.87 Å) [3 more O at 3.21 to 3.25 Å]", "Mo": "6 O (2 at 1.90 and 4 at 2.00 Å) [MoO₆ octahedron, angles 84 to 96°]", "O1": "1 Mo at 1.90 Å, 1 Li at 2.26 Å and 3 Gd (1 at 2.29 and 2 at 2.87 Å)", "O2": "1 Mo at 2.00 Å, 1 Li at 2.04 Å and 2 Gd at 2.31 Å"}, "shortest_distances_of_other_pairs_Å": {"Li–Gd": 3.22, "Gd–Mo": 3.28, "Gd–Gd": 3.63, "Li–Mo": 3.89}, "lowest_mixture_of_other_formulas": [{"formula": "Gd5Mo2O12", "space_group": "C2/m", "share_of_atoms": 0.475, "formation_energy_eV_per_atom": -3.26, "structure_is_by_analogy": true}, {"formula": "Gd3MoO7", "space_group": "P2_12_12_1", "share_of_atoms": 0.275, "formation_energy_eV_per_atom": -3.307, "structure_is_from": "the Materials Project"}, {"formula": "Li4MoO5", "space_group": "C2/c", "share_of_atoms": 0.25, "formation_energy_eV_per_atom": -2.256, "structure_is_from": "OQMD"}], "energy_above_that_mixture_meV_per_atom": 70}, "structure": {"cell": {"a": 9.506, "b": 5.465, "c": 5.533, "beta": 123.99}, "sites": [["Li", "2a", 0, 0, 0], ["Gd", "4i", 0.2531, 0, 0.7867], ["Mo", "2d", 0, 0.5, 0.5], ["O", "4i", 0.2717, 0, 0.3916], ["O", "8j", 0.0687, 0.2539, 0.8153]], "relaxed_in": "r²SCAN+U (U = 2.7 eV on Mo)", "before_relaxation": {"source": "a calculated one from the Alexandria database", "space_group": "C2/m", "cell": {"a": 9.742, "b": 5.569, "c": 5.565, "beta": 123.56}, "sites": [["Li", "2a", 0, 0, 0], ["Gd", "4i", 0.2522, 0, 0.7914], ["Mo", "2d", 0, 0.5, 0.5], ["O", "4i", 0.2764, 0, 0.4051], ["O", "8j", 0.0733, 0.2535, 0.8193]]}}, "notes_on_the_results": {"notes": ["Through its 6 O, Li shares edges with 6 Gd, and corners with 2 Gd and 6 Mo. Through its 7 O, Gd shares edges with 3 Li, 4 Gd and 3 Mo, and corners with 1 Li, 2 Gd and 1 Mo. Through its 6 O, Mo shares edges with 6 Gd, and corners with 6 Li and 2 Gd.", "Another structure of this formula, one built by analogy with a form of LiLa₂MoO₆, in space group P2_1/c, lies 48 meV per atom below the crystal. That structure has a formation energy of −2.999 eV per atom and 11.8 Å³ per atom, and is listed with 20 atoms in its primitive cell. On its own mesh of k-points, that structure's gap is 1.2 eV in r²SCAN+U (a full calculation may find another magnetic order, and a gap that differs by about 1 eV).", "The Li₄MoO₅ in the mixture lies 11 meV per atom below a measured form, which is in space group P-1 (COD 1535531).", "Occupations of the d shells' natural orbitals, out of 1 for each spin, with U = 2.7 eV on Mo: Mo, majority 0.98, 0.42, 0.38, 0.33 × 2 and minority 0.39, 0.38, 0.29 × 2, 0.22.", "The electrons with a U may settle in several states, and this is the lowest that a search found in this cell."]}, "run_times": {"relaxation_and_ground_state": ["The learned potential PET-OMat, first guess at the structure, which DFT may not use (10 atoms): 5 s on 4 vCPUs (AMD EPYC).", "r²SCAN+U single point, 19 runs (spin-polarised): from 6 s (10 atoms, 48 k-points, light settings) to 31 s (20 atoms, 24 k-points, light settings) on 4 vCPUs (Intel Xeon), summing to 4.2 min.", "r²SCAN+U single point, 4 runs (spin-polarised): from 13 s to 25 s (both of those: 10 atoms, 384 k-points) on 16 vCPUs (Intel Xeon), summing to 79 s.", "r²SCAN+U search for the lowest filling of the orbitals, 2 runs (spin-polarised, light settings): 13 s (20 atoms, 15 k-points) and 61 s (10 atoms, 24 k-points) on 4 vCPUs.", "r²SCAN+U relaxation, 3 runs (spin-polarised): from 13 s (10 atoms, 72 k-points, 8 steps) to 37 s (20 atoms, 192 k-points, 6 steps) on 16 vCPUs (Intel Xeon), summing to 77 s.", "r²SCAN+U single point with band energies, 3 runs (20 atoms, 192 k-points, spin-polarised): from 21 s (bands at 15 k-points) to 40 s (bands at 98 k-points) on 16 vCPUs (Intel Xeon), summing to 88 s.", "Together these used 87 vCPU-minutes."]}}